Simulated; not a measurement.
{"material": "amorphous Mg₀.₇Al₀.₃O₁.₁₅ on GaN", "family": "amorphous insulators on GaN and silicon carbide", "design": {"channel": "GaN", "host": "Mg", "guest": "Al", "share": 0.3, "nitrogen": 0}, "what": "one periodic stack of amorphous Mg₀.₇Al₀.₃O₁.₁₅ and GaN(0001), with two interfaces", "formula": "Al18Ga120Mg42H18N120O78", "method": "Quenched from the melt with the learned potential PET-MAD, and partly relaxed in r²SCAN with the channel's inner planes held. The barriers use this stack's line-up, HSE06 edges for the channel, and dielectric-dependent PBE0 edges for the vibrating glass. The channel is two mirrored halves, whose backs are capped with hydrogen and face each other across a gap.", "check_against_measurements": {"summary": "Barriers for holes were compared with 18 photoemission values from three groups, mostly of simple oxides on GaN. A change of insulator within one group's values was 0.63 eV off, against 1.03 eV for predicting no change, but among the metal oxides alone it was hardly better than predicting no change. Barriers for electrons failed the same check (1.6 eV off, no better than no change), and oxynitrides, the interface's own dipole and the other properties are unchecked.", "properties": {"barrier for holes": {"bar": "missed, with an error in a change of 0.63 eV, where 0.5 was allowed and predicting no change gives 1.03", "least_change_taken_as_resolved": "0.65 eV"}}, "failed": {"barrier for electrons": "an error in a change of 1.63 eV, against a bar of 0.50 and 1.60 for predicting no change"}}, "known_limit": "Against 12 measured cases on GaN and SiC, ten of this method's conduction edges were within about 0.8 eV, as often high as low. MgO's was about 3 eV too low, and that of an oxide of Al and Ti 1.5 eV too high. So a change in the barrier for electrons between insulators was no better than predicting none.", "caveats": ["By our own rule, a cell is partly crystallised if its cations' strongest Bragg peak is over half a perfect crystal's. Glassy ones have 0.15 to 0.4 of it, and some lie between.", "The hybrid's gaps of these glasses can miss those of real films by about 2 eV either way. Silica's is 9.9 eV against a measured 8.9 (Afanas'ev and Stesmans, 2000), and MgO's barriers on GaN are 2.3 eV for holes and 0.1 for electrons, against a measured 1.2 and 2.8 (Supardan and colleagues, 2019)."], "why_null": "On GaN, this method put the conduction edge about 3 eV too low for MgO, and 1.5 eV too high for an oxide of Al and Ti, so it gives no barrier for electrons for insulators like those.", "against_photoemission": "This very pair wasn't compared. In the check's MgO on GaN, the insulator's conduction edge over the channel's valence edge is 2.91 eV below one group's measured value, and the barrier for holes is 1.12 eV above one group's measured value. This design may miss by another amount.", "quench_ps": 13.8, "partly_crystallised": false, "strongest_bragg_peak_of_the_cations": 0.471, "barriers_ev": {"electrons": null, "holes": 1.61}, "r2scan_gap_at_one_k_point_ev": 2.331, "largest_force_left_ev_angstrom": 0.057, "structure_from_learned_potential": {"lattice_angstrom": [[9.567, 5.524, 0.0], [-9.567, 5.524, 0.0], [0.0, 0.0, 45.885]], "sites_fractional": [["Ga", 0.0012, 0.4997, 0.6093], ["Ga", 0.1692, 0.8334, 0.6134], ["Ga", 0.9992, 0.9961, 0.6105], ["Ga", 0.1705, 0.3399, 0.6103], ["Ga", 0.3387, 0.6692, 0.6101], ["Ga", 0.3338, 0.1683, 0.6125], ["Ga", 0.5017, 0.5015, 0.6117], ["Ga", 0.6722, 0.8382, 0.6115], ["Ga", 0.5036, 0.0008, 0.6131], ["Ga", 0.6636, 0.3327, 0.6114], ["Ga", 0.8376, 0.6685, 0.6106], ["Ga", 0.8321, 0.1662, 0.6101], ["N", 0.1695, 0.6684, 0.5974], ["N", 0.3359, 0.0004, 0.5989], ["N", 0.1654, 0.1683, 0.5983], ["N", 0.3361, 0.5018, 0.5965], ["N", 0.505, 0.8361, 0.5977], ["N", 0.4988, 0.3339, 0.5972], ["N", 0.6698, 0.6697, 0.5979], ["N", 0.8357, 0.0017, 0.5968], ["N", 0.6662, 0.1668, 0.5974], ["N", 0.8334, 0.4994, 0.5974], ["N", 0.0051, 0.8339, 0.597], ["N", 0.0002, 0.3322, 0.5969], ["Ga", 0.1673, 0.6677, 0.5548], ["Ga", 0.3338, 0.9999, 0.5558], ["Ga", 0.1668, 0.1668, 0.5552], ["Ga", 0.334, 0.5002, 0.5544], ["Ga", 0.501, 0.8343, 0.555], ["Ga", 0.4996, 0.3332, 0.555], ["Ga", 0.6668, 0.6671, 0.5551], ["Ga", 0.8336, 1.0, 0.5545], ["Ga", 0.666, 0.1664, 0.5549], ["Ga", 0.8328, 0.4997, 0.5547], ["Ga", 0.0012, 0.8334, 0.5547], ["Ga", 0.0001, 0.3329, 0.5543], ["N", 0.0, 0.5, 0.5409], ["N", 0.1667, 0.8333, 0.5409], ["N", 0.0, 0.0, 0.5409], ["N", 0.1667, 0.3333, 0.5409], ["N", 0.3333, 0.6667, 0.5409], ["N", 0.3333, 0.1667, 0.5409], ["N", 0.5, 0.5, 0.5409], ["N", 0.6667, 0.8333, 0.5409], ["N", 0.5, 0.0, 0.5409], ["N", 0.6667, 0.3333, 0.5409], ["N", 0.8333, 0.6667, 0.5409], ["N", 0.8333, 0.1667, 0.5409], ["Ga", 0.0, 0.5, 0.4983], ["Ga", 0.1667, 0.8333, 0.4983], ["Ga", 0.0, 0.0, 0.4983], ["Ga", 0.1667, 0.3333, 0.4983], ["Ga", 0.3333, 0.6667, 0.4983], ["Ga", 0.3333, 0.1667, 0.4983], ["Ga", 0.5, 0.5, 0.4983], ["Ga", 0.6667, 0.8333, 0.4983], ["Ga", 0.5, 0.0, 0.4983], ["Ga", 0.6667, 0.3333, 0.4983], ["Ga", 0.8333, 0.6667, 0.4983], ["Ga", 0.8333, 0.1667, 0.4983], ["N", 0.1667, 0.6667, 0.4843], ["N", 0.3333, 1.0, 0.4843], ["N", 0.1667, 0.1667, 0.4843], ["N", 0.3333, 0.5, 0.4843], ["N", 0.5, 0.8333, 0.4843], ["N", 0.5, 0.3333, 0.4843], ["N", 0.6667, 0.6667, 0.4843], ["N", 0.8333, 1.0, 0.4843], ["N", 0.6667, 0.1667, 0.4843], ["N", 0.8333, 0.5, 0.4843], ["N", 0.0, 0.8333, 0.4843], ["N", 1.0, 0.3333, 0.4843], ["Ga", 0.1667, 0.6667, 0.4417], ["Ga", 0.3333, 1.0, 0.4417], ["Ga", 0.1667, 0.1667, 0.4417], ["Ga", 0.3333, 0.5, 0.4417], ["Ga", 0.5, 0.8333, 0.4417], ["Ga", 0.5, 0.3333, 0.4417], ["Ga", 0.6667, 0.6667, 0.4417], ["Ga", 0.8333, 1.0, 0.4417], ["Ga", 0.6667, 0.1667, 0.4417], ["Ga", 0.8333, 0.5, 0.4417], ["Ga", 0.0, 0.8333, 0.4417], ["Ga", 1.0, 0.3333, 0.4417], ["N", 0.0, 0.5, 0.4277], ["N", 0.1667, 0.8333, 0.4277], ["N", 0.0, 0.0, 0.4277], ["N", 0.1667, 0.3333, 0.4277], ["N", 0.3333, 0.6667, 0.4277], ["N", 0.3333, 0.1667, 0.4277], ["N", 0.5, 0.5, 0.4277], ["N", 0.6667, 0.8333, 0.4277], ["N", 0.5, 0.0, 0.4277], ["N", 0.6667, 0.3333, 0.4277], ["N", 0.8333, 0.6667, 0.4277], ["N", 0.8333, 0.1667, 0.4277], ["Ga", 0.0, 0.5, 0.3851], ["Ga", 0.1667, 0.8333, 0.3851], ["Ga", 0.0, 0.0, 0.3851], ["Ga", 0.1667, 0.3333, 0.3851], ["Ga", 0.3333, 0.6667, 0.3851], ["Ga", 0.3333, 0.1667, 0.3851], ["Ga", 0.5, 0.5, 0.3851], ["Ga", 0.6667, 0.8333, 0.3851], ["Ga", 0.5, 0.0, 0.3851], ["Ga", 0.6667, 0.3333, 0.3851], ["Ga", 0.8333, 0.6667, 0.3851], ["Ga", 0.8333, 0.1667, 0.3851], ["N", 0.1667, 0.6667, 0.3711], ["N", 0.3333, 1.0, 0.3711], ["N", 0.1667, 0.1667, 0.3711], ["N", 0.3333, 0.5, 0.3711], ["N", 0.5, 0.8333, 0.3711], ["N", 0.5, 0.3333, 0.3711], ["N", 0.6667, 0.6667, 0.3711], ["N", 0.8333, 1.0, 0.3711], ["N", 0.6667, 0.1667, 0.3711], ["N", 0.8333, 0.5, 0.3711], ["N", 0.0, 0.8333, 0.3711], ["N", 1.0, 0.3333, 0.3711], ["H", 0.3333, 1.0, 0.3489], ["H", 0.1667, 0.1667, 0.3489], ["H", 0.3333, 0.5, 0.3489], ["H", 0.5, 0.8333, 0.3489], ["H", 0.6667, 0.6667, 0.3489], ["H", 0.6667, 0.1667, 0.3489], ["H", 0.8333, 0.5, 0.3489], ["H", 0.0, 0.8333, 0.3489], ["H", 1.0, 0.3333, 0.3489], ["Ga", 0.9978, 0.5014, 0.999], ["Ga", 0.167, 0.8363, 0.0003], ["Ga", 0.001, 0.0015, 0.0024], ["Ga", 0.1683, 0.3355, 0.9988], ["Ga", 0.3341, 0.6681, 0.9995], ["Ga", 0.3362, 0.1689, 0.0011], ["Ga", 0.5015, 0.4989, 0.0005], ["Ga", 0.6692, 0.8363, 0.0022], ["Ga", 0.5018, 0.0016, 0.9998], ["Ga", 0.6704, 0.339, 0.0004], ["Ga", 0.8363, 0.6704, 0.0032], ["Ga", 0.8354, 0.1654, 0.999], ["N", 0.1654, 0.6668, 0.0132], ["N", 0.3353, 0.0014, 0.0141], ["N", 0.1689, 0.1699, 0.0141], ["N", 0.3346, 0.5008, 0.0135], ["N", 0.5004, 0.8347, 0.0143], ["N", 0.5028, 0.3341, 0.0148], ["N", 0.6665, 0.6673, 0.0147], ["N", 0.8351, 0.0028, 0.0153], ["N", 0.6699, 0.1699, 0.0131], ["N", 0.8354, 0.5023, 0.0149], ["N", 0.0024, 0.8363, 0.0156], ["N", 0.0006, 0.3354, 0.0127], ["Ga", 0.1664, 0.6664, 0.0561], ["Ga", 0.3338, 0.0001, 0.0566], ["Ga", 0.1674, 0.1678, 0.0567], ["Ga", 0.3333, 0.5, 0.0562], ["Ga", 0.4995, 0.8334, 0.0567], ["Ga", 0.5006, 0.3335, 0.057], ["Ga", 0.6661, 0.6664, 0.0572], ["Ga", 0.8336, 0.0008, 0.0573], ["Ga", 0.6673, 0.167, 0.0561], ["Ga", 0.8339, 0.4997, 0.0571], ["Ga", 0.0009, 0.834, 0.0576], ["Ga", 0.0002, 0.3336, 0.0559], ["N", 0.0, 0.5, 0.0705], ["N", 0.1667, 0.8333, 0.0705], ["N", 0.0, 0.0, 0.0705], ["N", 0.1667, 0.3333, 0.0705], ["N", 0.3333, 0.6667, 0.0705], ["N", 0.3333, 0.1667, 0.0705], ["N", 0.5, 0.5, 0.0705], ["N", 0.6667, 0.8333, 0.0705], ["N", 0.5, 0.0, 0.0705], ["N", 0.6667, 0.3333, 0.0705], ["N", 0.8333, 0.6667, 0.0705], ["N", 0.8333, 0.1667, 0.0705], ["Ga", 0.0, 0.5, 0.1132], ["Ga", 0.1667, 0.8333, 0.1132], ["Ga", 0.0, 0.0, 0.1132], ["Ga", 0.1667, 0.3333, 0.1132], ["Ga", 0.3333, 0.6667, 0.1132], ["Ga", 0.3333, 0.1667, 0.1132], ["Ga", 0.5, 0.5, 0.1132], ["Ga", 0.6667, 0.8333, 0.1132], ["Ga", 0.5, 0.0, 0.1132], ["Ga", 0.6667, 0.3333, 0.1132], ["Ga", 0.8333, 0.6667, 0.1132], ["Ga", 0.8333, 0.1667, 0.1132], ["N", 0.1667, 0.6667, 0.1272], ["N", 0.3333, 1.0, 0.1272], ["N", 0.1667, 0.1667, 0.1272], ["N", 0.3333, 0.5, 0.1272], ["N", 0.5, 0.8333, 0.1272], ["N", 0.5, 0.3333, 0.1272], ["N", 0.6667, 0.6667, 0.1272], ["N", 0.8333, 1.0, 0.1272], ["N", 0.6667, 0.1667, 0.1272], ["N", 0.8333, 0.5, 0.1272], ["N", 0.0, 0.8333, 0.1272], ["N", 1.0, 0.3333, 0.1272], ["Ga", 0.1667, 0.6667, 0.1698], ["Ga", 0.3333, 1.0, 0.1698], ["Ga", 0.1667, 0.1667, 0.1698], ["Ga", 0.3333, 0.5, 0.1698], ["Ga", 0.5, 0.8333, 0.1698], ["Ga", 0.5, 0.3333, 0.1698], ["Ga", 0.6667, 0.6667, 0.1698], ["Ga", 0.8333, 1.0, 0.1698], ["Ga", 0.6667, 0.1667, 0.1698], ["Ga", 0.8333, 0.5, 0.1698], ["Ga", 0.0, 0.8333, 0.1698], ["Ga", 1.0, 0.3333, 0.1698], ["N", 0.0, 0.5, 0.1838], ["N", 0.1667, 0.8333, 0.1838], ["N", 0.0, 0.0, 0.1838], ["N", 0.1667, 0.3333, 0.1838], ["N", 0.3333, 0.6667, 0.1838], ["N", 0.3333, 0.1667, 0.1838], ["N", 0.5, 0.5, 0.1838], ["N", 0.6667, 0.8333, 0.1838], ["N", 0.5, 0.0, 0.1838], ["N", 0.6667, 0.3333, 0.1838], ["N", 0.8333, 0.6667, 0.1838], ["N", 0.8333, 0.1667, 0.1838], ["Ga", 0.0, 0.5, 0.2264], ["Ga", 0.1667, 0.8333, 0.2264], ["Ga", 0.0, 0.0, 0.2264], ["Ga", 0.1667, 0.3333, 0.2264], ["Ga", 0.3333, 0.6667, 0.2264], ["Ga", 0.3333, 0.1667, 0.2264], ["Ga", 0.5, 0.5, 0.2264], ["Ga", 0.6667, 0.8333, 0.2264], ["Ga", 0.5, 0.0, 0.2264], ["Ga", 0.6667, 0.3333, 0.2264], ["Ga", 0.8333, 0.6667, 0.2264], ["Ga", 0.8333, 0.1667, 0.2264], ["N", 0.1667, 0.6667, 0.2404], ["N", 0.3333, 1.0, 0.2404], ["N", 0.1667, 0.1667, 0.2404], ["N", 0.3333, 0.5, 0.2404], ["N", 0.5, 0.8333, 0.2404], ["N", 0.5, 0.3333, 0.2404], ["N", 0.6667, 0.6667, 0.2404], ["N", 0.8333, 1.0, 0.2404], ["N", 0.6667, 0.1667, 0.2404], ["N", 0.8333, 0.5, 0.2404], ["N", 0.0, 0.8333, 0.2404], ["N", 1.0, 0.3333, 0.2404], ["H", 0.3333, 1.0, 0.2626], ["H", 0.1667, 0.1667, 0.2626], ["H", 0.3333, 0.5, 0.2626], ["H", 0.5, 0.8333, 0.2626], ["H", 0.6667, 0.6667, 0.2626], ["H", 0.6667, 0.1667, 0.2626], ["H", 0.8333, 0.5, 0.2626], ["H", 0.0, 0.8333, 0.2626], ["H", 1.0, 0.3333, 0.2626], ["Mg", 0.0056, 0.5394, 0.8333], ["O", 0.9513, 0.8654, 0.7028], ["Mg", 0.4023, 0.3995, 0.7893], ["O", 0.6932, 0.8579, 0.6532], ["O", 0.1673, 0.5098, 0.9148], ["O", 0.8931, 0.5965, 0.7496], ["Mg", 0.8725, 0.7515, 0.8296], ["Al", 0.6481, 0.6852, 0.7891], ["O", 0.208, 0.8837, 0.7539], ["Mg", 0.0066, 0.1702, 0.664], ["O", 0.9889, 0.8718, 0.8667], ["O", 0.8368, 0.0906, 0.858], ["O", 0.9613, 0.3353, 0.7192], ["O", 0.5187, 0.9934, 0.6537], ["Mg", 0.1496, 0.8488, 0.8863], ["Mg", 0.7983, 0.6984, 0.728], ["O", 0.0113, 0.4928, 0.6501], ["O", 0.7186, 0.7803, 0.7552], ["O", 0.6807, 0.3602, 0.9594], ["O", 0.0671, 0.4148, 0.8465], ["Mg", 0.7039, 0.9175, 0.8395], ["O", 0.5097, 0.2003, 0.9172], ["Mg", 0.1753, 0.6804, 0.9358], ["Al", 0.2052, 0.8051, 0.8218], ["Mg", 0.6698, 0.3334, 0.8917], ["Mg", 0.1694, 0.002, 0.6735], ["Mg", 0.3447, 0.011, 0.9373], ["O", 0.7605, 0.841, 0.8101], ["O", 0.5147, 0.6659, 0.9158], ["O", 0.1692, 0.3617, 0.6524], ["O", 0.7301, 0.0594, 0.7583], ["O", 0.8506, 0.68, 0.6509], ["O", 0.9947, 0.9952, 0.9619], ["Mg", 0.5031, 0.835, 0.9415], ["O", 0.322, 0.0261, 0.8575], ["O", 0.4718, 0.5962, 0.8], ["Al", 0.8912, 0.457, 0.7279], ["O", 0.0706, 0.8419, 0.812], ["O", 0.3215, 0.169, 0.6522], ["Mg", 0.848, 0.6879, 0.8873], ["Al", 0.006, 0.8439, 0.9409], ["O", 0.5447, 0.357, 0.8636], ["Al", 0.8316, 0.8145, 0.6701], ["O", 0.8311, 0.1614, 0.6513], ["O", 0.9751, 0.4981, 0.9575], ["O", 0.017, 0.1026, 0.8092], ["Mg", 0.1388, 0.0437, 0.8308], ["O", 0.7127, 0.5151, 0.9138], ["Al", 0.678, 0.0132, 0.6735], ["O", 0.3835, 0.3565, 0.9127], ["Mg", 0.6778, 0.4433, 0.8317], ["Mg", 0.6395, 0.165, 0.7737], ["O", 0.5381, 0.8501, 0.8633], ["Mg", 0.3382, 0.3413, 0.6726], ["O", 0.7951, 0.2593, 0.9062], ["Mg", 0.3318, 0.5038, 0.9352], ["O", 0.5061, 0.0046, 0.9594], ["Mg", 0.2915, 0.58, 0.7866], ["O", 0.4977, 0.3385, 0.697], ["Al", 0.4274, 0.3673, 0.7285], ["O", 0.3392, 0.6609, 0.6505], ["Mg", 0.6735, 0.6724, 0.9427], ["O", 0.8087, 0.0228, 0.7041], ["Mg", 0.1619, 0.1786, 0.778], ["Mg", 0.8184, 0.329, 0.6705], ["O", 0.8481, 0.6783, 0.9626], ["O", 0.3356, 0.6737, 0.9596], ["O", 0.3046, 0.1962, 0.7429], ["O", 0.3721, 0.9226, 0.8071], ["Al", 0.8354, 0.9821, 0.941], ["O", 0.193, 0.7287, 0.857], ["Mg", 0.4996, 0.1729, 0.6777], ["Al", 0.4914, 0.3292, 0.9404], ["Mg", 0.0088, 0.3464, 0.9365], ["O", 0.9823, 0.9809, 0.6512], ["O", 0.8595, 0.5681, 0.8515], ["Mg", 0.1761, 0.5498, 0.875], ["Mg", 0.5294, 0.682, 0.6723], ["O", 0.6793, 0.1548, 0.6962], ["Mg", 0.6319, 0.8756, 0.7344], ["O", 0.8562, 0.8422, 0.9203], ["O", 0.3448, 0.182, 0.9606], ["Mg", 0.0037, 0.651, 0.6715], ["O", 0.6816, 0.8434, 0.962], ["Al", 0.3586, 0.8829, 0.7687], ["O", 0.3792, 0.7414, 0.7582], ["Al", 0.0276, 0.0192, 0.8894], ["Mg", 0.1372, 0.3118, 0.7302], ["Mg", 0.7034, 0.4437, 0.7712], ["O", 0.499, 0.5068, 0.6514], ["O", 0.1836, 0.6227, 0.6961], ["O", 0.3078, 0.2036, 0.8074], ["Mg", 0.8617, 0.9955, 0.7803], ["O", 0.7323, 0.5901, 0.8016], ["Mg", 0.3407, 0.6429, 0.7207], ["Al", 0.7907, 0.1784, 0.7269], ["O", 0.6905, 0.9576, 0.912], ["Al", 0.8157, 0.1198, 0.8938], ["O", 0.9951, 0.6946, 0.9171], ["O", 0.5137, 0.49, 0.9603], ["O", 0.6238, 0.2815, 0.8042], ["Al", 0.9702, 0.026, 0.7153], ["O", 0.1657, 0.3322, 0.9583], ["O", 0.5029, 0.812, 0.7], ["O", 0.0056, 0.0907, 0.75], ["Al", 0.3218, 0.0477, 0.7355], ["O", 0.3332, 0.4526, 0.7118], ["O", 0.6594, 0.3298, 0.6512], ["Mg", 0.0482, 0.7351, 0.7733], ["O", 0.8335, 0.1484, 0.9583], ["O", 0.1386, 0.6474, 0.7996], ["O", 0.9626, 0.1166, 0.9123], ["Al", 0.8454, 0.5381, 0.9416], ["Al", 0.6134, 0.7931, 0.8898], ["O", 0.226, 0.3859, 0.7704], ["O", 0.1661, 0.8268, 0.6541], ["O", 0.7563, 0.3157, 0.7476], ["Mg", 0.344, 0.8427, 0.6777], ["Mg", 0.6651, 0.1774, 0.9416], ["O", 0.6841, 0.7033, 0.8707], ["Mg", 0.5451, 0.5095, 0.8879], ["O", 0.1479, 0.158, 0.8666], ["O", 0.1424, 0.9988, 0.9156], ["O", 0.3274, 0.0091, 0.6984], ["Mg", 0.0298, 0.2234, 0.8417], ["O", 0.8469, 0.4982, 0.6944], ["Mg", 0.3527, 0.2072, 0.8796], ["O", 0.1114, 0.1651, 0.6967], ["O", 0.6906, 0.6778, 0.6926], ["Mg", 0.6617, 0.4935, 0.6745], ["Mg", 0.3951, 0.8965, 0.8707], ["O", 0.4666, 0.052, 0.7542], ["O", 0.3154, 0.8533, 0.9105], ["Mg", 0.1706, 0.1684, 0.9414], ["Al", 0.1768, 0.5251, 0.6648], ["O", 0.5439, 0.4551, 0.7568], ["Mg", 0.4297, 0.1331, 0.819], ["O", 0.158, 0.8482, 0.9604]]}, "structure_after_r2scan": {"lattice_angstrom": [[9.567, 5.524, 0.0], [-9.567, 5.524, 0.0], [0.0, 0.0, 45.885]], "sites_fractional": [["Ga", 0.9994, 0.499, 0.6092], ["Ga", 0.1674, 0.8321, 0.6136], ["Ga", 0.9974, 0.995, 0.611], ["Ga", 0.168, 0.3379, 0.6108], ["Ga", 0.3364, 0.6676, 0.6103], ["Ga", 0.3327, 0.1671, 0.6125], ["Ga", 0.4991, 0.4999, 0.6121], ["Ga", 0.6704, 0.8371, 0.6118], ["Ga", 0.5022, 0.9994, 0.6132], ["Ga", 0.6618, 0.3315, 0.6113], ["Ga", 0.8361, 0.6675, 0.6108], ["Ga", 0.8313, 0.1664, 0.6095], ["N", 0.168, 0.6676, 0.5974], ["N", 0.3347, 0.9991, 0.599], ["N", 0.1639, 0.1671, 0.5984], ["N", 0.3337, 0.5001, 0.5967], ["N", 0.5032, 0.8345, 0.5978], ["N", 0.4973, 0.3334, 0.5972], ["N", 0.668, 0.6687, 0.5982], ["N", 0.834, 0.0006, 0.5968], ["N", 0.6645, 0.1658, 0.5972], ["N", 0.8318, 0.4987, 0.5973], ["N", 0.0036, 0.8332, 0.5971], ["N", 0.9997, 0.3323, 0.5966], ["Ga", 0.1672, 0.6678, 0.555], ["Ga", 0.3336, 0.9997, 0.556], ["Ga", 0.1665, 0.1668, 0.5554], ["Ga", 0.3337, 0.4999, 0.5547], ["Ga", 0.5009, 0.8341, 0.5552], ["Ga", 0.4994, 0.3333, 0.5551], ["Ga", 0.6666, 0.667, 0.5554], ["Ga", 0.8334, 0.9997, 0.5546], ["Ga", 0.6656, 0.1663, 0.5549], ["Ga", 0.8326, 0.4997, 0.5548], ["Ga", 0.0011, 0.8333, 0.5549], ["Ga", 0.0003, 0.3331, 0.5544], ["N", 0.0, 0.5, 0.5409], ["N", 0.1667, 0.8333, 0.5409], ["N", 0.0, 0.0, 0.5409], ["N", 0.1667, 0.3333, 0.5409], ["N", 0.3333, 0.6667, 0.5409], ["N", 0.3333, 0.1667, 0.5409], ["N", 0.5, 0.5, 0.5409], ["N", 0.6667, 0.8333, 0.5409], ["N", 0.5, 0.0, 0.5409], ["N", 0.6667, 0.3333, 0.5409], ["N", 0.8333, 0.6667, 0.5409], ["N", 0.8333, 0.1667, 0.5409], ["Ga", 0.0, 0.5, 0.4983], ["Ga", 0.1667, 0.8333, 0.4983], ["Ga", 0.0, 0.0, 0.4983], ["Ga", 0.1667, 0.3333, 0.4983], ["Ga", 0.3333, 0.6667, 0.4983], ["Ga", 0.3333, 0.1667, 0.4983], ["Ga", 0.5, 0.5, 0.4983], ["Ga", 0.6667, 0.8333, 0.4983], ["Ga", 0.5, 0.0, 0.4983], ["Ga", 0.6667, 0.3333, 0.4983], ["Ga", 0.8333, 0.6667, 0.4983], ["Ga", 0.8333, 0.1667, 0.4983], ["N", 0.1667, 0.6667, 0.4843], ["N", 0.3333, 1.0, 0.4843], ["N", 0.1667, 0.1667, 0.4843], ["N", 0.3333, 0.5, 0.4843], ["N", 0.5, 0.8333, 0.4843], ["N", 0.5, 0.3333, 0.4843], ["N", 0.6667, 0.6667, 0.4843], ["N", 0.8333, 1.0, 0.4843], ["N", 0.6667, 0.1667, 0.4843], ["N", 0.8333, 0.5, 0.4843], ["N", 0.0, 0.8333, 0.4843], ["N", 1.0, 0.3333, 0.4843], ["Ga", 0.1667, 0.6667, 0.4417], ["Ga", 0.3333, 1.0, 0.4417], ["Ga", 0.1667, 0.1667, 0.4417], ["Ga", 0.3333, 0.5, 0.4417], ["Ga", 0.5, 0.8333, 0.4417], ["Ga", 0.5, 0.3333, 0.4417], ["Ga", 0.6667, 0.6667, 0.4417], ["Ga", 0.8333, 1.0, 0.4417], ["Ga", 0.6667, 0.1667, 0.4417], ["Ga", 0.8333, 0.5, 0.4417], ["Ga", 0.0, 0.8333, 0.4417], ["Ga", 1.0, 0.3333, 0.4417], ["N", 0.0, 0.5, 0.4277], ["N", 0.1667, 0.8333, 0.4277], ["N", 0.0, 0.0, 0.4277], ["N", 0.1667, 0.3333, 0.4277], ["N", 0.3333, 0.6667, 0.4277], ["N", 0.3333, 0.1667, 0.4277], ["N", 0.5, 0.5, 0.4277], ["N", 0.6667, 0.8333, 0.4277], ["N", 0.5, 0.0, 0.4277], ["N", 0.6667, 0.3333, 0.4277], ["N", 0.8333, 0.6667, 0.4277], ["N", 0.8333, 0.1667, 0.4277], ["Ga", 0.0, 0.5, 0.3851], ["Ga", 0.1667, 0.8333, 0.3851], ["Ga", 0.0, 0.0, 0.3851], ["Ga", 0.1667, 0.3333, 0.3851], ["Ga", 0.3333, 0.6667, 0.3851], ["Ga", 0.3333, 0.1667, 0.3851], ["Ga", 0.5, 0.5, 0.3851], ["Ga", 0.6667, 0.8333, 0.3851], ["Ga", 0.5, 0.0, 0.3851], ["Ga", 0.6667, 0.3333, 0.3851], ["Ga", 0.8333, 0.6667, 0.3851], ["Ga", 0.8333, 0.1667, 0.3851], ["N", 0.1667, 0.6667, 0.3711], ["N", 0.3333, 1.0, 0.3711], ["N", 0.1667, 0.1667, 0.3711], ["N", 0.3333, 0.5, 0.3711], ["N", 0.5, 0.8333, 0.3711], ["N", 0.5, 0.3333, 0.3711], ["N", 0.6667, 0.6667, 0.3711], ["N", 0.8333, 1.0, 0.3711], ["N", 0.6667, 0.1667, 0.3711], ["N", 0.8333, 0.5, 0.3711], ["N", 0.0, 0.8333, 0.3711], ["N", 1.0, 0.3333, 0.3711], ["H", 0.3333, 1.0, 0.3489], ["H", 0.1667, 0.1667, 0.3489], ["H", 0.3333, 0.5, 0.3489], ["H", 0.5, 0.8333, 0.3489], ["H", 0.6667, 0.6667, 0.3489], ["H", 0.6667, 0.1667, 0.3489], ["H", 0.8333, 0.5, 0.3489], ["H", 0.0, 0.8333, 0.3489], ["H", 1.0, 0.3333, 0.3489], ["Ga", 0.9963, 0.4993, 0.9988], ["Ga", 0.1654, 0.8344, 0.0002], ["Ga", 0.9994, 0.9998, 0.002], ["Ga", 0.1667, 0.3334, 0.9985], ["Ga", 0.3326, 0.6661, 0.9992], ["Ga", 0.3345, 0.167, 0.0011], ["Ga", 0.5, 0.4969, 0.0001], ["Ga", 0.6676, 0.8344, 0.0016], ["Ga", 0.5001, 0.9993, 0.9996], ["Ga", 0.6689, 0.3374, 0.0004], ["Ga", 0.8349, 0.669, 0.0029], ["Ga", 0.8337, 0.1632, 0.9987], ["N", 0.1642, 0.6652, 0.013], ["N", 0.3339, 0.9995, 0.014], ["N", 0.1674, 0.168, 0.014], ["N", 0.3334, 0.4992, 0.0133], ["N", 0.4993, 0.8329, 0.014], ["N", 0.5014, 0.3325, 0.0147], ["N", 0.6652, 0.6656, 0.0144], ["N", 0.8336, 0.0007, 0.015], ["N", 0.6685, 0.1682, 0.0129], ["N", 0.8343, 0.5012, 0.0147], ["N", 0.001, 0.8349, 0.0154], ["N", 0.9992, 0.3335, 0.0125], ["Ga", 0.1662, 0.6662, 0.0559], ["Ga", 0.3336, 0.9999, 0.0565], ["Ga", 0.167, 0.1676, 0.0565], ["Ga", 0.3332, 0.4998, 0.056], ["Ga", 0.4995, 0.8332, 0.0564], ["Ga", 0.5004, 0.3334, 0.0568], ["Ga", 0.666, 0.6663, 0.0569], ["Ga", 0.8334, 0.0006, 0.057], ["Ga", 0.6671, 0.1668, 0.0559], ["Ga", 0.8338, 0.4997, 0.0569], ["Ga", 0.0007, 0.8338, 0.0573], ["Ga", 0.9999, 0.3334, 0.0557], ["N", 0.0, 0.5, 0.0705], ["N", 0.1667, 0.8333, 0.0705], ["N", 0.0, 0.0, 0.0705], ["N", 0.1667, 0.3333, 0.0705], ["N", 0.3333, 0.6667, 0.0705], ["N", 0.3333, 0.1667, 0.0705], ["N", 0.5, 0.5, 0.0705], ["N", 0.6667, 0.8333, 0.0705], ["N", 0.5, 0.0, 0.0705], ["N", 0.6667, 0.3333, 0.0705], ["N", 0.8333, 0.6667, 0.0705], ["N", 0.8333, 0.1667, 0.0705], ["Ga", 0.0, 0.5, 0.1132], ["Ga", 0.1667, 0.8333, 0.1132], ["Ga", 0.0, 0.0, 0.1132], ["Ga", 0.1667, 0.3333, 0.1132], ["Ga", 0.3333, 0.6667, 0.1132], ["Ga", 0.3333, 0.1667, 0.1132], ["Ga", 0.5, 0.5, 0.1132], ["Ga", 0.6667, 0.8333, 0.1132], ["Ga", 0.5, 0.0, 0.1132], ["Ga", 0.6667, 0.3333, 0.1132], ["Ga", 0.8333, 0.6667, 0.1132], ["Ga", 0.8333, 0.1667, 0.1132], ["N", 0.1667, 0.6667, 0.1272], ["N", 0.3333, 1.0, 0.1272], ["N", 0.1667, 0.1667, 0.1272], ["N", 0.3333, 0.5, 0.1272], ["N", 0.5, 0.8333, 0.1272], ["N", 0.5, 0.3333, 0.1272], ["N", 0.6667, 0.6667, 0.1272], ["N", 0.8333, 1.0, 0.1272], ["N", 0.6667, 0.1667, 0.1272], ["N", 0.8333, 0.5, 0.1272], ["N", 0.0, 0.8333, 0.1272], ["N", 1.0, 0.3333, 0.1272], ["Ga", 0.1667, 0.6667, 0.1698], ["Ga", 0.3333, 1.0, 0.1698], ["Ga", 0.1667, 0.1667, 0.1698], ["Ga", 0.3333, 0.5, 0.1698], ["Ga", 0.5, 0.8333, 0.1698], ["Ga", 0.5, 0.3333, 0.1698], ["Ga", 0.6667, 0.6667, 0.1698], ["Ga", 0.8333, 1.0, 0.1698], ["Ga", 0.6667, 0.1667, 0.1698], ["Ga", 0.8333, 0.5, 0.1698], ["Ga", 0.0, 0.8333, 0.1698], ["Ga", 1.0, 0.3333, 0.1698], ["N", 0.0, 0.5, 0.1838], ["N", 0.1667, 0.8333, 0.1838], ["N", 0.0, 0.0, 0.1838], ["N", 0.1667, 0.3333, 0.1838], ["N", 0.3333, 0.6667, 0.1838], ["N", 0.3333, 0.1667, 0.1838], ["N", 0.5, 0.5, 0.1838], ["N", 0.6667, 0.8333, 0.1838], ["N", 0.5, 0.0, 0.1838], ["N", 0.6667, 0.3333, 0.1838], ["N", 0.8333, 0.6667, 0.1838], ["N", 0.8333, 0.1667, 0.1838], ["Ga", 0.0, 0.5, 0.2264], ["Ga", 0.1667, 0.8333, 0.2264], ["Ga", 0.0, 0.0, 0.2264], ["Ga", 0.1667, 0.3333, 0.2264], ["Ga", 0.3333, 0.6667, 0.2264], ["Ga", 0.3333, 0.1667, 0.2264], ["Ga", 0.5, 0.5, 0.2264], ["Ga", 0.6667, 0.8333, 0.2264], ["Ga", 0.5, 0.0, 0.2264], ["Ga", 0.6667, 0.3333, 0.2264], ["Ga", 0.8333, 0.6667, 0.2264], ["Ga", 0.8333, 0.1667, 0.2264], ["N", 0.1667, 0.6667, 0.2404], ["N", 0.3333, 1.0, 0.2404], ["N", 0.1667, 0.1667, 0.2404], ["N", 0.3333, 0.5, 0.2404], ["N", 0.5, 0.8333, 0.2404], ["N", 0.5, 0.3333, 0.2404], ["N", 0.6667, 0.6667, 0.2404], ["N", 0.8333, 1.0, 0.2404], ["N", 0.6667, 0.1667, 0.2404], ["N", 0.8333, 0.5, 0.2404], ["N", 0.0, 0.8333, 0.2404], ["N", 1.0, 0.3333, 0.2404], ["H", 0.3333, 1.0, 0.2626], ["H", 0.1667, 0.1667, 0.2626], ["H", 0.3333, 0.5, 0.2626], ["H", 0.5, 0.8333, 0.2626], ["H", 0.6667, 0.6667, 0.2626], ["H", 0.6667, 0.1667, 0.2626], ["H", 0.8333, 0.5, 0.2626], ["H", 0.0, 0.8333, 0.2626], ["H", 1.0, 0.3333, 0.2626], ["Mg", 0.9975, 0.5247, 0.8327], ["O", 0.9446, 0.8597, 0.7033], ["Mg", 0.3942, 0.3887, 0.7901], ["O", 0.69, 0.857, 0.6535], ["O", 0.1629, 0.5032, 0.9143], ["O", 0.8841, 0.5877, 0.7497], ["Mg", 0.8638, 0.7424, 0.8296], ["Al", 0.6382, 0.6744, 0.79], ["O", 0.2018, 0.8716, 0.7535], ["Mg", 0.9978, 0.1643, 0.6657], ["O", 0.9853, 0.863, 0.8665], ["O", 0.8291, 0.0893, 0.8572], ["O", 0.9572, 0.3306, 0.7201], ["O", 0.5186, 0.9903, 0.6536], ["Mg", 0.1484, 0.8453, 0.8859], ["Mg", 0.7875, 0.6932, 0.7284], ["O", 0.0075, 0.4918, 0.6498], ["O", 0.7037, 0.7695, 0.7559], ["O", 0.6783, 0.3575, 0.9595], ["O", 0.0698, 0.4084, 0.8457], ["Mg", 0.6975, 0.9195, 0.838], ["O", 0.5076, 0.1957, 0.9177], ["Mg", 0.1703, 0.6734, 0.9354], ["Al", 0.1966, 0.7925, 0.8217], ["Mg", 0.6645, 0.3271, 0.8916], ["Mg", 0.1691, 0.0011, 0.6736], ["Mg", 0.3413, 0.006, 0.9372], ["O", 0.7514, 0.8317, 0.8104], ["O", 0.5099, 0.6592, 0.9149], ["O", 0.1626, 0.3576, 0.6529], ["O", 0.7225, 0.0483, 0.7573], ["O", 0.8474, 0.6771, 0.651], ["O", 0.9916, 0.9914, 0.9616], ["Mg", 0.4964, 0.8304, 0.94], ["O", 0.317, 0.0186, 0.8582], ["O", 0.4626, 0.5848, 0.8015], ["Al", 0.882, 0.4479, 0.7281], ["O", 0.0624, 0.8296, 0.8118], ["O", 0.3207, 0.166, 0.652], ["Mg", 0.8452, 0.6781, 0.8869], ["Al", 0.0033, 0.8394, 0.9408], ["O", 0.538, 0.3499, 0.8638], ["Al", 0.8278, 0.8104, 0.6704], ["O", 0.8292, 0.1635, 0.6502], ["O", 0.972, 0.4938, 0.9574], ["O", 0.0067, 0.088, 0.8091], ["Mg", 0.1279, 0.0299, 0.8313], ["O", 0.7088, 0.5095, 0.914], ["Al", 0.6829, 0.0182, 0.6723], ["O", 0.3769, 0.3481, 0.9128], ["Mg", 0.6708, 0.433, 0.8318], ["Mg", 0.6342, 0.1562, 0.7734], ["O", 0.534, 0.8428, 0.8625], ["Mg", 0.3311, 0.3344, 0.6733], ["O", 0.7903, 0.2536, 0.9061], ["Mg", 0.3274, 0.4989, 0.9351], ["O", 0.5029, 0.9998, 0.9593], ["Mg", 0.2845, 0.5696, 0.7877], ["O", 0.4928, 0.333, 0.6975], ["Al", 0.4201, 0.3573, 0.7291], ["O", 0.333, 0.6579, 0.6506], ["Mg", 0.6701, 0.668, 0.942], ["O", 0.8238, 0.0382, 0.7011], ["Mg", 0.154, 0.1682, 0.7786], ["Mg", 0.8151, 0.3279, 0.6701], ["O", 0.8456, 0.6757, 0.9623], ["O", 0.3322, 0.6687, 0.9593], ["O", 0.3, 0.1856, 0.7437], ["O", 0.363, 0.9122, 0.8074], ["Al", 0.832, 0.9781, 0.9407], ["O", 0.1895, 0.7209, 0.857], ["Mg", 0.4965, 0.1692, 0.6778], ["Al", 0.4878, 0.324, 0.9404], ["Mg", 0.0047, 0.3403, 0.936], ["O", 0.9778, 0.9769, 0.6514], ["O", 0.8533, 0.5549, 0.8515], ["Mg", 0.1759, 0.5437, 0.8743], ["Mg", 0.5257, 0.6794, 0.6731], ["O", 0.6771, 0.1521, 0.6958], ["Mg", 0.5928, 0.8527, 0.7394], ["O", 0.8577, 0.8419, 0.9194], ["O", 0.3421, 0.1778, 0.9607], ["Mg", 0.0007, 0.6486, 0.6724], ["O", 0.6788, 0.8388, 0.9614], ["Al", 0.3504, 0.8725, 0.7693], ["O", 0.3821, 0.7367, 0.7589], ["Al", 0.0182, 0.0068, 0.8901], ["Mg", 0.1309, 0.3049, 0.731], ["Mg", 0.6957, 0.4351, 0.7713], ["O", 0.4926, 0.5026, 0.6518], ["O", 0.1754, 0.6152, 0.6964], ["O", 0.2989, 0.1934, 0.8085], ["Mg", 0.8531, 0.983, 0.7793], ["O", 0.7243, 0.5806, 0.802], ["Mg", 0.3284, 0.6293, 0.7211], ["Al", 0.7885, 0.1682, 0.7261], ["O", 0.6863, 0.9503, 0.9112], ["Al", 0.8104, 0.1144, 0.8934], ["O", 0.9916, 0.6886, 0.9171], ["O", 0.5108, 0.486, 0.9599], ["O", 0.6166, 0.2697, 0.8047], ["Al", 0.9712, 0.0235, 0.7148], ["O", 0.1624, 0.3277, 0.9581], ["O", 0.4895, 0.7972, 0.7015], ["O", 0.9999, 0.0853, 0.7497], ["Al", 0.3175, 0.0381, 0.7356], ["O", 0.3255, 0.4428, 0.7128], ["O", 0.6553, 0.3272, 0.651], ["Mg", 0.0404, 0.7246, 0.7732], ["O", 0.8296, 0.1434, 0.9582], ["O", 0.1332, 0.6371, 0.7991], ["O", 0.9568, 0.1114, 0.9119], ["Al", 0.8426, 0.534, 0.9415], ["Al", 0.6101, 0.7856, 0.8887], ["O", 0.2188, 0.3761, 0.7712], ["O", 0.1632, 0.8241, 0.6542], ["O", 0.7485, 0.3073, 0.7477], ["Mg", 0.3426, 0.838, 0.6781], ["Mg", 0.6613, 0.1735, 0.9416], ["O", 0.681, 0.6934, 0.8707], ["Mg", 0.5396, 0.5026, 0.888], ["O", 0.1376, 0.1463, 0.8669], ["O", 0.1399, 0.9928, 0.9156], ["O", 0.3253, 0.0038, 0.6985], ["Mg", 0.0248, 0.2137, 0.8414], ["O", 0.842, 0.4925, 0.6944], ["Mg", 0.3434, 0.2002, 0.8788], ["O", 0.1163, 0.1591, 0.6963], ["O", 0.6859, 0.6728, 0.6924], ["Mg", 0.6555, 0.4886, 0.6747], ["Mg", 0.3909, 0.8886, 0.8704], ["O", 0.4606, 0.0387, 0.7543], ["O", 0.315, 0.8468, 0.9107], ["Mg", 0.1702, 0.1662, 0.9406], ["Al", 0.171, 0.5213, 0.6648], ["O", 0.535, 0.4454, 0.7575], ["Mg", 0.4215, 0.123, 0.8193], ["O", 0.1547, 0.8436, 0.9603]]}, "definitions": "The barrier for holes is the channel's valence edge less the insulator's, and that for electrons is the insulator's conduction edge less the channel's. By our own rule, the glass's valence edge passes over one filled level for every 20 anions, which in oxides usually puts it 0.2 to 0.7 eV under the highest, and with nitrogen can put it further. Its conduction edge passes over up to as many empty levels that are spread over fewer than ten atoms.", "run_times": ["r²SCAN and HSE06 on the channel's crystal (4 atoms): 11 s on 16 vCPUs (Intel Xeon).", "melt, quench and vibrations of the glass with PET-MAD, 6 runs (129 atoms): 3,215 to 3,412 s each on 4 vCPUs (AMD EPYC).", "r²SCAN relaxation of the glass in the DFT code, 6 runs (129 atoms): 93 to 545 s each on 16 vCPUs (AMD EPYC, Intel Xeon).", "levels of the glass in the DFT code, once with HSE06 and twice with dielectric-dependent PBE0, 6 runs (129 atoms): 276 to 616 s each on 16 vCPUs (AMD EPYC, Intel Xeon).", "melt and quench of the insulator on the channel with PET-MAD, 10 runs (306 atoms): 802 to 1,807 s each on 16 vCPUs (AMD EPYC, Intel Xeon).", "r²SCAN relaxation of the stack in the DFT code, 10 runs (396 atoms): 288 to 1,041 s each on 16 vCPUs (AMD EPYC, Intel Xeon)."]}